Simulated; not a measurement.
{"material": "amorphous Al₆₅Si₃₅ oxynitride with 7% N", "family": "silicate glasses and oxynitrides", "design": {"base": "Al", "second": "Si", "second_percent": 35, "third": null, "third_percent": 0, "fourth": null, "fourth_percent": 0, "nitrogen": 7}, "nominal_atomic_percent": {"Al": 24.82, "N": 4.33, "O": 57.48, "Si": 13.37}, "method": "One cell of this glass, which learned potentials quenched from the melt and DFT then relaxed. One cell's values scatter about the glass's. Springs kept the hot anions from pairing. So fast a quench leaves more disorder than a real glass has, and the composition may really crystallise or unmix. VASP then calculated the cells in r²SCAN+rVV10 at one k-point, without spin. A cell counts as relaxed if no force is over 0.15 eV/Å. A learned potential proposes how the ions follow a strain or a field, and directions in which it slides are pinned. That can leave one cell's modulus a fifth too high. The moduli are Voigt's averages, an upper bound. Neighbours are counted within 1.32 times the cation's usual distance to its three nearest anions, and their means are over the cations. The mean bond length averages each kind of bond's median. The formation energy is from the elements' crystals and molecules, whose runs had their own cutoff and k-meshes, with no correction. The electrons' responses are plain r²SCAN's. The spectrum is of independent electrons on a finer mesh, with the empty bands raised by HSE06's shift. Tauc's line is fitted where α is 30,000 to 200,000 per cm, and no gap is given where it ends well below the cells' lowest transitions. The index is at 633 nm, from ε∞ in a finite field, with that spectrum's dispersion.", "check_against_measurements": {"summary": "Against measurements on dense films and bulk glasses of oxides and oxynitrides, this method's mean error, and its root-mean-square error in a change, were: density 1% low and 5% (45 cases); Young's modulus 18% low and 21% (29 cases); index 1% high and 3% (34 cases); dielectric constant κ 3% low and 37% (76 cases); Tauc gap 13% low and 23% (31 cases, and 1 with no value). Over amorphous materials of all sorts, they were 1% high and 2% for 50 bond lengths, and 1% high and 13% for 53 coordination numbers. No formation energy or thermal conductivity was compared.", "properties": {"density": {"bar": "met", "least_change_taken_as_resolved": "12%"}, "Young's modulus": {"bar": "missed, with an error in a change of 21% (23% among films), against a bar of 11% and 64% for predicting no change", "least_change_taken_as_resolved": "26%"}, "refractive index": {"bar": "missed, with an error in a change of 4.1% among films, against a bar of 3.5% and 19% for predicting no change", "least_change_taken_as_resolved": "7%"}, "dielectric constant κ": {"bar": "missed, with an error in a change of 37% (45% among films), against a bar of 15% and 90% for predicting no change", "least_change_taken_as_resolved": "57%"}, "Tauc gap": {"bar": "missed, with an error in a change of 23%, against a bar of 9% and 39% for predicting no change", "least_change_taken_as_resolved": "26%"}, "mean bond length": {"bar": "missed, with an error in a change of 2.7% among films, against a bar of 2% and 22% for predicting no change", "least_change_taken_as_resolved": "4%"}, "mean coordination number": {"bar": "missed, with an error in a change of 13% (15% among films), against a bar of 10% and 69% for predicting no change", "least_change_taken_as_resolved": "17%"}}}, "atoms_in_the_cell": {"Al": 24, "N": 4, "O": 56, "Si": 13}, "density_g_per_cm3": 2.768, "youngs_modulus_gpa": 105.325, "mean_coordination": 4.297, "mean_bond_length_angstrom": 1.757, "formation_energy_ev_per_atom": -2.938, "static_dielectric_constant": 6.669, "refractive_index": 1.619, "tauc_gap_ev": 5.719, "bulk_modulus_gpa": 78.23, "shear_modulus_gpa": 41.284, "electronic_dielectric_constant": 2.582, "hse06_gap_between_levels_at_gamma_ev": 5.09, "failures": [], "structure_from_the_learned_potential": {"cubic_cell_side_angstrom": 10.589, "positions_angstrom": {"Al": [[9.519, 7.955, 8.167], [1.131, 2.108, 7.91], [5.487, 7.217, 10.085], [2.359, 1.753, 0.116], [3.079, 8.941, 0.503], [9.154, 6.608, 3.083], [7.011, 10.447, 3.458], [8.081, 6.595, 5.833], [1.3, 9.952, 9.16], [8.689, 8.047, 0.318], [4.844, 2.452, 3.801], [7.298, 4.796, 3.571], [0.647, 7.3, 5.401], [6.787, 9.715, 8.942], [7.768, 9.518, 5.98], [6.63, 1.521, 6.603], [5.7, 1.852, 9.303], [8.28, 0.591, 0.548], [9.621, 0.586, 3.538], [3.895, 8.87, 7.976], [3.031, 5.905, 10.529], [4.446, 5.212, 3.421], [0.169, 10.134, 6.289], [4.53, 9.939, 5.088]], "N": [[4.537, 5.628, 5.251], [9.95, 2.497, 7.577], [3.062, 7.399, 7.289], [6.464, 0.39, 10.413]], "O": [[1.201, 0.307, 0.104], [7.226, 5.049, 5.353], [2.99, 9.521, 9.353], [9.819, 2.251, 2.984], [10.355, 1.003, 5.318], [0.311, 10.354, 2.704], [0.646, 8.384, 8.753], [9.587, 6.792, 4.777], [5.843, 4.028, 3.124], [3.881, 7.444, 0.291], [6.84, 5.91, 9.465], [2.43, 2.206, 6.737], [8.493, 10.05, 4.422], [3.467, 3.655, 3.466], [5.785, 3.452, 9.961], [8.102, 0.568, 2.274], [10.095, 3.66, 5.152], [1.836, 2.614, 9.363], [4.141, 8.297, 4.959], [9.029, 1.76, 10.118], [3.93, 1.123, 4.883], [5.458, 1.271, 2.498], [8.987, 4.756, 3.034], [5.55, 2.994, 5.452], [7.08, 7.954, 5.833], [8.009, 2.055, 5.642], [7.345, 6.549, 3.144], [9.461, 7.584, 1.79], [3.81, 10.217, 6.78], [4.506, 5.679, 9.536], [4.968, 1.659, 7.579], [6.997, 10.44, 7.361], [8.173, 8.715, 9.261], [4.134, 9.951, 1.377], [6.167, 0.08, 5.064], [1.772, 6.092, 9.386], [9.514, 9.756, 0.479], [8.707, 4.189, 9.208], [9.346, 9.192, 6.881], [1.443, 8.614, 0.986], [4.916, 6.616, 2.514], [5.793, 4.576, 7.499], [2.101, 6.517, 4.838], [6.738, 7.654, 0.786], [1.015, 8.974, 5.405], [7.259, 2.219, 8.231], [9.374, 6.727, 9.824], [0.928, 0.286, 7.765], [5.442, 8.528, 8.844], [8.529, 6.412, 7.54], [0.924, 4.361, 2.981], [2.123, 2.345, 1.694], [4.177, 1.492, 10.528], [6.209, 9.002, 2.954], [0.392, 6.706, 7.085], [2.897, 4.94, 1.363]], "Si": [[8.432, 5.72, 9.013], [5.706, 4.732, 9.076], [2.284, 3.786, 2.313], [3.697, 1.304, 6.55], [10.169, 3.668, 3.53], [1.594, 7.047, 8.12], [6.217, 7.527, 2.397], [9.56, 2.332, 5.952], [3.462, 6.964, 5.609], [8.771, 2.607, 8.785], [5.086, 0.59, 1.014], [5.66, 4.588, 5.901], [0.427, 9.839, 1.236]]}}, "structure_relaxed_by_dft": {"cubic_cell_side_angstrom": 10.563, "positions_angstrom": {"Al": [[9.51, 7.924, 8.142], [1.124, 2.108, 7.883], [5.487, 7.197, 10.06], [2.361, 1.74, 0.113], [3.074, 8.918, 0.511], [9.142, 6.596, 3.073], [6.98, 10.459, 3.45], [8.047, 6.574, 5.815], [1.3, 9.931, 9.139], [8.677, 8.027, 0.313], [4.827, 2.44, 3.793], [7.261, 4.792, 3.545], [0.64, 7.277, 5.4], [6.781, 9.685, 8.912], [7.747, 9.491, 5.964], [6.607, 1.517, 6.556], [5.691, 1.845, 9.264], [8.271, 0.588, 0.544], [9.594, 0.587, 3.532], [3.89, 8.839, 7.952], [3.031, 5.901, 10.535], [4.402, 5.201, 3.383], [0.17, 10.115, 6.27], [4.515, 9.91, 5.058]], "N": [[4.512, 5.601, 5.227], [9.921, 2.497, 7.55], [3.048, 7.368, 7.274], [6.452, 0.379, 10.385]], "O": [[1.211, 0.293, 0.119], [7.2, 5.031, 5.33], [2.987, 9.492, 9.334], [9.798, 2.247, 2.969], [10.331, 1.006, 5.3], [0.31, 10.319, 2.714], [0.647, 8.364, 8.747], [9.556, 6.778, 4.773], [5.808, 4.012, 3.103], [3.89, 7.433, 0.293], [6.818, 5.903, 9.456], [2.409, 2.204, 6.698], [8.461, 10.036, 4.414], [3.439, 3.624, 3.491], [5.798, 3.432, 9.957], [8.084, 0.577, 2.265], [10.086, 3.667, 5.132], [1.833, 2.606, 9.338], [4.116, 8.271, 4.93], [9.018, 1.745, 10.082], [3.908, 1.11, 4.853], [5.465, 1.262, 2.499], [8.955, 4.75, 3.023], [5.532, 2.973, 5.443], [7.046, 7.933, 5.809], [7.987, 2.069, 5.602], [7.335, 6.548, 3.132], [9.462, 7.574, 1.783], [3.804, 10.183, 6.758], [4.485, 5.644, 9.532], [4.945, 1.655, 7.556], [6.991, 10.418, 7.338], [8.169, 8.693, 9.229], [4.117, 9.942, 1.383], [6.146, 0.105, 5.064], [1.763, 6.074, 9.398], [9.498, 9.731, 0.476], [8.675, 4.173, 9.195], [9.325, 9.168, 6.861], [1.45, 8.569, 1.008], [4.902, 6.613, 2.511], [5.786, 4.574, 7.486], [2.078, 6.487, 4.817], [6.731, 7.656, 0.787], [1.02, 8.948, 5.402], [7.234, 2.213, 8.193], [9.36, 6.705, 9.797], [0.924, 0.288, 7.742], [5.439, 8.501, 8.812], [8.49, 6.392, 7.517], [0.914, 4.366, 2.949], [2.123, 2.342, 1.684], [4.173, 1.49, 10.493], [6.181, 9.007, 2.954], [0.375, 6.689, 7.088], [2.944, 4.946, 1.419]], "Si": [[8.408, 5.703, 8.992], [5.694, 4.711, 9.068], [2.281, 3.771, 2.324], [3.678, 1.297, 6.523], [10.139, 3.669, 3.509], [1.591, 7.021, 8.121], [6.199, 7.528, 2.397], [9.538, 2.34, 5.927], [3.444, 6.936, 5.589], [8.745, 2.596, 8.753], [5.09, 0.588, 1.006], [5.636, 4.573, 5.888], [0.429, 9.793, 1.249]]}}, "run_times": ["melt and quench on the learned potential PET-MAD-S 1.6 (with VASP's single points, to correct its pressure), 6 runs (97 to 102 atoms): 5,917 to 7,199 s each on 4 vCPUs (AMD EPYC).", "r²SCAN+rVV10 relaxation in VASP, 6 runs (97 to 102 atoms): 201 to 452 s each on 16 vCPUs (AMD EPYC, Intel Xeon).", "r²SCAN response to a field in VASP, 4 runs (97 to 102 atoms): 728 to 1,171 s each on 16 vCPUs (AMD EPYC).", "r²SCAN+rVV10 force constants in VASP, 4 runs (97 to 102 atoms): 324 to 545 s each on 16 vCPUs (AMD EPYC, Intel Xeon).", "r²SCAN+rVV10 elastic constants in VASP, 6 runs (97 to 102 atoms): 564 to 930 s each on 16 vCPUs (AMD EPYC).", "HSE06 levels in VASP, 4 runs (97 to 102 atoms): 110 to 150 s each on 16 vCPUs (AMD EPYC, Intel Xeon).", "r²SCAN optical spectrum in VASP, 4 runs (97 to 102 atoms): 498 to 622 s each on 16 vCPUs (AMD EPYC)."]}